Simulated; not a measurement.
{"formula": "LaAuCd2", "space_group": "Cmcm", "property": "plasma frequency and Fermi velocity", "method": {"name": "r²SCAN", "program": "The DFT code and BoltzTraP2 26.3.1", "known_error": "In our tests on 28 metals, its plasma frequencies missed the measured ones by 13% in the median and were mostly too high, most of all in the magnets Fe and FeSn, at 1.7 and 2.6 times the measured."}, "notes": ["BoltzTraP2 interpolated the bands from 1260 irreducible k-points. The sums over the Fermi surface are at 300 K, without spin–orbit coupling. The plasma frequency is Drude's, unscreened. All electrons are taken to have one mean free path λ, which isn't calculated. Correlations that make electrons heavier are left out."], "values": {"plasma_frequency_eV": 3.52, "rms_fermi_velocity_1e5_m_per_s": 4.83, "resistivity_times_mean_free_path_1e-16_ohm_m2": 20.2, "lowest_plasma_frequency_eV": 3.2, "highest_plasma_frequency_eV": 3.72, "resistivity_times_mean_free_path_along_best_axis_1e-16_ohm_m2": 17.6, "resistivity_times_mean_free_path_along_worst_axis_1e-16_ohm_m2": 23.4}, "structure": {"cell": {"a": 4.641, "b": 10.417, "c": 8.019}, "sites": [["La", "4c", 0, 0.0721, 0.25], ["Au", "4c", 0, 0.7775, 0.25], ["Cd", "8f", 0, 0.3637, 0.0564]], "relaxed_in": "r²SCAN", "starting_structure": "a calculated one from the Open Quantum Materials Database"}, "ground_state": {"method": "r²SCAN", "program": "dft", "energy_above_hull_meV_per_atom": 0, "magnetic_order": "none"}, "notes_on_the_results": {"notes": ["The plasma frequency is 3.72 eV along c, 3.63 along a and 3.20 along b, with a root mean square of 3.52. On their own k-mesh, these sums have 0.49 states per eV and atom at the Fermi level.", "The resistivity times λ is 17.6 × 10⁻¹⁶ Ω m² along c, 20.5 along a and 23.4 along b, with a harmonic mean of 20.2."]}, "run_times": {"this_property": ["r²SCAN single point with band energies (8 atoms, 240 k-points, bands at 75 k-points): 43 s on 4 vCPUs (Intel Xeon).", "r²SCAN single point with band energies, 6 runs (8 atoms, 240 k-points): from 15 s (bands at 193 k-points) to 54 s (bands at 1,260 k-points) on 16 vCPUs (Intel Xeon), summing to 3.2 min.", "BoltzTraP2, band interpolation and Boltzmann transport, 4 runs (8 atoms, 5 bands): from 3 s (75 irreducible k-points) to 8 s (1,260 irreducible k-points) on 4 vCPUs (AMD EPYC), summing to 17 s.", "Together these used 55 vCPU-minutes."]}}